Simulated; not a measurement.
{"formula": "Sc6Ni2Ge", "space_group": "Immm", "property": "Bader charges", "method": {"name": "r²SCAN, with Bader's analysis of the density", "program": "our DFT code", "known_error": "In our tests on over 100 crystals, our DFT code's and VASP's mean charges of an element differed by 0.01 e in the median, and by about 0.3 e at most, in perchlorates, where our DFT code's match a calculation with all the electrons."}, "notes": ["Sites are numbered by element in the order of the structure's list, and are given only where an element's atoms differ by 0.05 e or more.", "A Bader charge is not an oxidation state: in a salt it's usually smaller, and in an alloy it also counts how the atoms share the space.", "Our own script averages the atoms' charges, and gives any maximum of the density on a bond between two like atoms of a non-metal or metalloid to those atoms.", "Electrons between the atoms, as in an electride, count as an atom's unless the density has a maximum there."], "values": {"mean_charges_e": {"Sc": 1.14, "Ni": -2.24, "Ge": -2.35}, "charges_of_unlike_sites_e": {"Sc1": 0.85, "Sc2": 1.26, "Sc3": 1.31, "Ni1": -2.12, "Ni2": -2.35, "Ge1": -2.46, "Ge2": -2.25}, "mean_basin_volumes_Å3": {"Sc": 15.0, "Ni": 25.3, "Ge": 35.3}}, "structure": {"cell": {"a": 8.667, "b": 8.781, "c": 9.244}, "sites": [["Sc", "8l", 0, 0.2975, 0.2309], ["Sc", "8m", 0.1997, 0, 0.1725], ["Sc", "8n", 0.2896, 0.3181, 0], ["Ni", "4g", 0, 0.1483, 0], ["Ni", "4i", 0, 0, 0.3689], ["Ge", "2b", 0, 0.5, 0.5], ["Ge", "2d", 0.5, 0, 0.5]], "relaxed_in": "r²SCAN", "starting_structure": "a calculated one from the Alexandria database"}, "ground_state": {"method": "r²SCAN", "program": "our DFT code", "energy_above_hull_meV_per_atom": 41, "magnetic_order": "none"}, "run_times": {"this_property": ["Our DFT code, r²SCAN single point with Bader charges (18 atoms, 256 k-points): 28 s on 16 vCPUs (AMD EPYC)."]}}